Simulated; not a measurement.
{"formula": "Pb2Sb2O7", "space_group": "Fd-3m", "property": "magnetic ground state among collinear orders", "method": {"name": "r²SCAN", "program": "dft", "known_error": "On oxides and halides that come out as metals without a U in our tests, it told rightly whether a magnet has a net moment or is an antiferromagnet in 25 of 44, and gave moments to 32 of 38 that have no magnetic order. Its competing phases and elements may have used any of our builds. Put on one zero, their energies agreed within 0.13 meV per atom in nine of ten, but about one magnetic run in fifty ended in another state."}, "notes": ["The moments are spins alone, and a site's is that within a sphere whose radius is about 0.4 of its atom's shortest bond.", "A label such as O1 counts that element's sites, in the structure's order.", "The values with spin–orbit coupling rest on a further run, with no atom moved and the spins started along c. All the others leave it out.", "Without a U, r²SCAN can turn an insulating oxide or halide with moments into a metal.", "r²SCAN can give a metal moments that are too large, or that the real one lacks, and can choose the wrong order."], "caution": "Some of these results are doubtful; see the notes after them.", "structure": {"origin_choice": 2, "cell": {"a": 10.714}, "sites": [["Pb", "16c", 0, 0, 0], ["Sb", "16d", 0.5, 0.5, 0.5], ["O", "8a", 0.125, 0.125, 0.125], ["O", "48f", 0.4346, 0.125, 0.125]], "relaxed_in": "r²SCAN", "starting_structure": "a calculated one from the Materials Project"}, "values": {"magnetic_order": "ferromagnetic", "kind_of_order_is_decided_in_this_method": false, "net_moment_μB_per_formula_unit": 0.18, "magnetisation_T": 0.013, "site_moments_μB": {"O1": 0.13}, "spin_polarisation_at_fermi_level_percent": -89, "with_spin_orbit": {"sizes_of_spin_moments_μB": {"O": {"from": 0.0, "to": 0.15}}, "net_spin_moment_μB_per_formula_unit": 0.22}, "without_it_on_the_same_k_points": {"sizes_of_spin_moments_μB": {"O": {"from": 0.0, "to": 0.16}}, "net_spin_moment_μB_per_formula_unit": 0.22}, "list_of_orders": [{"order": "parallel spins", "energy_meV_per_magnetic_atom": 0}, {"order": "no moments", "energy_meV_per_magnetic_atom": 4.7}]}, "ground_state": {"method": "r²SCAN", "program": "dft", "energy_above_hull_meV_per_atom": 93}, "notes_on_the_results": {"notes": ["By their coarse meshes of k-points, the list's energies can be several meV off.", "The polarisation is averaged over about 0.1 eV, and is negative since it favours the minority spin.", "Another structure of this formula, one from the Materials Project in space group Ima2, lies 90 meV per atom below the crystal.", "The magnetic order is undecided, since no order with opposed spins was tried. The values are for parallel spins.", "This is the lowest state found from two collinear starts. The list's distances and energies, per magnetic atom, are from rougher runs with fewer k-points, on the structure relaxed from parallel spins. With the full k-points, and relaxed only where that promised a gain, the best other state lies 6.5 meV per magnetic atom higher. The atoms that count as magnetic here are 1/7 of the O."]}}